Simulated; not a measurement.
{"formula": "TlCl", "space_group": "Pm-3m", "property": "relaxed structure and ground state", "method": {"name": "vdW-DF2", "program": "VASP 6.6.1", "in_general": "The crystal is relaxed with density functional theory in VASP, a plane-wave PAW code, using vdW-DF2, a nonlocal van der Waals functional, with spin. DFT starts from a learned potential's guess (PET-MAD or PET-OMat) where that lies near the starting structure, and from the starting structure too where the guess goes far. A few collinear magnetic orders are tried wherever a moment survives, and the relaxation keeps the starting symmetry unless such an order lowers it. All this is at 0 K, for perfectly ordered crystals, without zero-point energy, spin–orbit coupling or a Hubbard U. VASP gives the energies, forces and stresses, and our own optimiser moves the atoms and the cell, with the stress corrected for the finite cutoff.", "caveats": ["Spin–orbit coupling, which is left out, may narrow this gap. In our tests on 202 insulators with thallium, pooled over methods from PBE and r²SCAN to hybrids and G₀W₀, it took 0.15 eV off the gap in the median, and up to 1.0."]}, "structure": {"cell": {"a": 3.981}, "sites": [["Tl", "1a", 0, 0, 0], ["Cl", "1b", 0.5, 0.5, 0.5]], "relaxed_in": "vdW-DF2", "starting_structure": "a measured one from the Crystallography Open Database", "before_relaxation": {"space_group": "Pm-3m", "cell": {"a": 3.834}, "sites": [["Tl", "1a", 0, 0, 0], ["Cl", "1b", 0.5, 0.5, 0.5]]}}, "values": {"volume_Å3_per_atom": 31.55, "density_g_per_cm3": 6.31, "formation_energy_eV_per_atom": -1.273, "band_gap_eV": 2.33, "least_direct_gap_eV": 2.33, "magnetic_order": "none"}, "measured": ["Measured at an unlisted temperature: a = 3.834 Å (Wyckoff, Crystal Structures, volume 1, 1963; COD 9008794). That cell is probably in the old kX units, and so may be 0.2% too short. The relaxed volume is 11.9% larger."], "notes_on_the_results": {"notes": ["Relaxed TlCl: space group Pm-3m, 2 atoms in the primitive cell, 31.55 Å³ per atom, 6.31 g/cm³", "Neighbours: Tl has 8 Cl at 3.45 Å [TlCl₈ cube]. Cl has 8 Tl at 3.45 Å. The shortest Tl–Tl distance is 3.98 Å.", "Formation energy: −1.273 eV per atom, from hcp Tl (space group P6_3/mmc) and Cl₂ molecules.", "Magnetism: no moments survive from a start with parallel spins.", "Band gap (vdW-DF2): 2.33 eV, direct, at X. Spin–orbit coupling, which is left out, may narrow this gap. In our tests on 202 insulators with thallium, pooled over methods from PBE and r²SCAN to hybrids and G₀W₀, it took 0.15 eV off the gap in the median, and up to 1.0."]}, "run_times": {"this_calculation": ["The learned potential PET-MAD, first guess at the structure, which DFT may not use (2 atoms): 14 s on 4 vCPUs (AMD EPYC).", "VASP, vdW-DF2 single point (2 atoms, 5×5×5 k-mesh, spin-polarised, light settings): 10 s on 16 vCPUs (AMD EPYC).", "The learned potential PET-OMat, finite-difference Hessian to precondition DFT's relaxation, 2 runs (2 atoms): 8 to 9 s each on 4 vCPUs (AMD EPYC).", "VASP, vdW-DF2 relaxation, 2 runs (2 atoms, 3 steps): 31 s (5×5×5 k-mesh) and 45 s (500 k-points) on 16 vCPUs.", "VASP, vdW-DF2 single point with band energies (2 atoms, 128 k-points, bands at 49 k-points): 24 s on 16 vCPUs (AMD EPYC).", "Together these used 31 vCPU-minutes."]}}